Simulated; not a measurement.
{"formula": "Rb3Au3Bi2", "space_group": "R-3m", "property": "electric field gradients and quadrupole couplings", "method": {"name": "r²SCAN+rVV10", "program": "dft", "known_error": "These runs use's own PAW data, which differ from the ground state's."}, "notes": ["Spin–orbit coupling is left out, which can move the gradients at and beside Au and Bi. In our tests it moved some heavy elements' by next to nothing, and Bi's in Bi₂Se₃ by over half.", "The remaining notes are on the crystal's structure and ground state.", "Without spin–orbit coupling, the gap in r²SCAN+rVV10 of a compound of Pb, Bi or Po can be far wider than the real one, as it is in PbTe and Bi₂Te₃.", "With spin–orbit coupling a gap in r²SCAN+rVV10 is usually too narrow, so it needn't be nearer the real one than the gap without."], "values": {"sites": {"Rb1": {"Vzz_1e21_V_per_m2": -1.62, "asymmetry": 0.0, "isotope": "87Rb", "quadrupole_coupling_size_MHz": 5.22, "highest_NQR_line_MHz": 2.61}, "Rb2": {"Vzz_1e21_V_per_m2": 4.41, "asymmetry": 0.0, "isotope": "87Rb", "quadrupole_coupling_size_MHz": 14.2, "highest_NQR_line_MHz": 7.12}, "Au": {"Vzz_1e21_V_per_m2": -37.2, "asymmetry": 0.26, "isotope": "197Au", "quadrupole_coupling_size_MHz": 493, "highest_NQR_line_MHz": 249}, "Bi": {"Vzz_1e21_V_per_m2": 13.0, "asymmetry": 0.0, "Vzz_axis": "along c", "isotope": "209Bi", "quadrupole_coupling_size_MHz": 133, "highest_NQR_line_MHz": 22.2}}}, "structure": {"cell": {"a": 6.427, "c": 22.165}, "sites": [["Rb", "3a", 0, 0, 0], ["Rb", "6c", 0, 0, 0.4219], ["Au", "9d", 0.5, 0, 0.5], ["Bi", "6c", 0, 0, 0.2586]], "relaxed_in": "r²SCAN+rVV10", "starting_structure": "a calculated one, made by putting other elements into a structure from the Materials Project or the Crystallography Open Database and relaxing it with the learned potential PET-OMat"}, "ground_state": {"method": "r²SCAN+rVV10", "program": "dft", "energy_above_hull_meV_per_atom": 0, "magnetic_order": "none"}, "notes_on_the_results": {"notes": ["The gradients are for atoms at rest. Vzz is the tensor's principal value of largest size. A coupling is the size of eQVzz/h, for the isotope's tabulated quadrupole moment Q (Stone, IAEA, INDC(NDS)-0833, 2021, and for Bi arXiv:2503.19488). A site's number counts its element's sites in the structure's order.", "By Löwdin's projections in the DFT code, Bi's p orbital along the axis of Vzz holds 1.31 electrons, and the two across it 1.42 each on average. These counts move charge from anions to cations, so they compare only between sites with like neighbours, and to about 0.03 electron. In our tests an imbalance of under 0.2 electron followed the gradient poorly.", "The gradient at Au is less sure than the known error says. Those of linear gold(I) were 11 to 38% too small, and those of square-planar gold(III) up to 1.9 mm/s off, most of all where the measured one is near zero."]}, "run_times": {"this_property": ["r²SCAN+rVV10 single point with electric field gradients (8 atoms, 196 k-points): 19 s on 4 vCPUs (Intel Xeon).", "r²SCAN+rVV10 single point (8 atoms, 196 k-points): 32 s on 4 vCPUs (Intel Xeon).", "Together these used 3.4 vCPU-minutes."]}}